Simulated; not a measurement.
{"formula": "BaLaAlO4", "space_group": "P2_12_12_1", "property": "surface energy and band edges", "of": {"face": "(0 1 1)", "termination": "O (out of BaO), with half a plane of O at 0.52 Å, O at 0.91 Å, Ba (out of BaO) at 1.01 Å and Al at 1.66 Å beneath it as cut"}, "method": {"name": "r²SCAN on a slab", "program": "dft"}, "notes": ["The cut isn't flat, but goes round some atoms.", "The slab is bare and stoichiometric. A learned potential (PET-OMat) chose its cut and starting positions, from which r²SCAN relaxed it, with its middle held.", "The remaining notes are on the crystal's structure and ground state.", "The gap in r²SCAN is typically 20 to 30% too narrow, by our tests."], "caution": "Some of these results are doubtful; see the notes after them.", "values": {"surface_energy_J_per_m2": null, "ionisation_energy_eV": null, "electron_affinity_eV": null}, "structure": {"cell": {"a": 5.831, "b": 7.279, "c": 9.86}, "sites": [["Ba", "4a", 0.0126, 0.0859, 0.419], ["La", "4a", 0.0157, 0.2472, 0.8028], ["Al", "4a", 0.0174, 0.5271, 0.4161], ["O", "4a", 0.0053, 0.4154, 0.5753], ["O", "4a", 0.1177, 0.7496, 0.4492], ["O", "4a", 0.2414, 0.4359, 0.3159], ["O", "4a", 0.2409, 0.9874, 0.1726]], "relaxed_in": "r²SCAN", "starting_structure": "a calculated one from the Materials Project", "slab": {"atoms": 56, "thickness_A": 11.7, "surface_cell": {"a": 5.83, "b": 12.26, "gamma": 90.0}}}, "ground_state": {"method": "r²SCAN", "program": "dft", "energy_above_hull_meV_per_atom": 0, "magnetic_order": "none"}, "notes_on_the_results": {"notes": ["More than 3.5 Å below the face, neighbouring atoms move 2.4 Å against each other as the slab relaxes, so it may no longer be a piece of this crystal. So its figures are unreliable, and none is given as a value.", "The cut breaks 16.8 Ba–O (2.85 to 3.06 Å), 8.4 La–O (2.56 to 2.71 Å) and 5.6 Al–O (1.77 Å) bonds per nm², besides 5.6 Ba–O (3.40 Å) contacts, for the two new faces together."], "on_the_method": {"known_error": "None applies, since it gives no value."}}, "run_times": {"this_property": ["The learned potential PET-OMat, first guess at the structure, which DFT may not use (28 atoms): 8 s on 4 vCPUs (Intel Xeon).", "The learned potential PET-OMat, screening and relaxations of candidate slabs, 4 runs (at most 128 atoms): from 2.0 min (1 face) to 11 min (13 faces) on 16 vCPUs, summing to 18 min.", "r²SCAN relaxation in a fixed cell, 9 runs (cell with vacuum): from 36 s (56 atoms, 9 k-points, 6 steps) to 2.3 min (84 atoms, 6 k-points, 13 steps) on 16 vCPUs (AMD EPYC), summing to 10 min.", "r²SCAN single point, 11 runs (cell with vacuum): from 17 s (56 atoms, 6 k-points) to 74 s (84 atoms, 12 k-points) on 16 vCPUs (AMD EPYC), summing to 7.0 min.", "r²SCAN single point, 4 runs: from 29 s (28 atoms, 36 k-points) to 39 s (28 atoms, 48 k-points) on 4 vCPUs (AMD EPYC), summing to 2.3 min.", "r²SCAN single point with band energies, 4 runs (84 atoms, cell with vacuum): from 2.1 min to 2.2 min (both of those: 12 k-points, bands at 18 k-points) on 16 vCPUs, summing to 8.6 min.", "r²SCAN single point with band energies, 2 runs (28 atoms, bands at 1 k-point): 20 s (18 k-points) and 29 s (24 k-points) on 4 vCPUs (AMD EPYC).", "HSE06 single point with band energies (28 atoms, 18 k-points, bands at 2 k-points): 38 s on 16 vCPUs (AMD EPYC).", "HSE06 single point, 3 runs (56 atoms, cell with vacuum): from 22 min to 47 min (both of those: 6 k-points) on 16 vCPUs, summing to 1.7 h.", "Together these used 40 vCPU-hours.", "These runs were for 5 cuts of its faces together."]}}